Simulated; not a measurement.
{"formula": "Ba3Hf2O5S2", "space_group": "I4/mmm", "property": "lattice thermal conductivity", "of": {"temperature_K": 600}, "method": {"name": "the phonons' Boltzmann equation with three-phonon, four-phonon and isotope scattering, and wave-like tunnelling between branches, on forces from r²SCAN", "program": "The DFT code, phono3py 4.13 and FourPhonon 1.3, with our own scripts for the force constants", "known_error": "In our test of r²SCAN near 300 K on 7 crystals with such strongly damped phonons, it was typically a factor of 1.4 from the measured value, and mostly too low."}, "notes": ["The crystal is taken as perfectly ordered, and any mixing of its elements on one kind of site, as in a solid solution, would usually lower the conductivity, and greatly if their masses differ widely.", "The conductivity is a mean over directions, for the perfect lattice as it is at 0 K, whether or not that survives to this temperature.", "The force constants were fitted to the forces in 76 randomly displaced supercells, with Born charges found by perturbation theory with r²SCAN.", "The strongest bonds set the cubic forces' share, which says little of a loosely held atom.", "The carriers' medians are weighted by the heat that each mode carries, and that of the free path needn't be the product of the other two. These medians follow whichever modes still carry the heat, so more scattering can raise them.", "The carriers' speed along a direction is only its part that way, and the figures that name no direction are of the mean.", "Branches are counted from the lowest at each wavevector.", "The phonons' mesh has 726 wavevectors, and a listed mode's share of the heat is that of all its equivalent wavevectors together. The modes nearest Γ also stand for the longer waves that the mesh misses, so their shares, and those of the lowest frequencies, depend on the mesh. The four-phonon rates are sampled at random, so the lifetime and share of a mode that is scattered mostly that way can be far off.", "Tunnelling between branches is in the conductivity, and is left out of the shares of the heat and of the medians.", "An element's sites are numbered in the order in which the structure lists them.", "Wavevectors q are in the reciprocal axes of the conventional cell.", "The values leave out spin–orbit coupling.", "The remaining notes are on the crystal's structure and ground state.", "The gap in r²SCAN is typically 20 to 30% too narrow, by our tests.", "With spin–orbit coupling a gap in r²SCAN is usually too narrow, so it needn't be nearer the real one than the gap without."], "caution": "Some of these results are doubtful; see the notes after them.", "structure": {"cell": {"a": 4.26, "c": 24.191}, "sites": [["Ba", "2a", 0, 0, 0], ["Ba", "4e", 0, 0, 0.1731], ["Hf", "4e", 0, 0, 0.4154], ["O", "2b", 0, 0, 0.5], ["O", "8g", 0, 0.5, 0.084], ["S", "4e", 0, 0, 0.3073]], "relaxed_in": "r²SCAN", "starting_structure": "a calculated one from the Alexandria database"}, "values": {"conductivity_W_per_m_K": 2.4, "conductivity_by_axis_W_per_m_K": {"a": 3.0, "b": 3.0, "c": 1.4}, "isotopically_pure_conductivity_W_per_m_K": 2.4, "conductivity_in_100_nm_grains_W_per_m_K": 2.0, "conductivity_by_axis_within_one_100_nm_grain_W_per_m_K": {"a": 2.5, "b": 2.5, "c": 0.88}, "frequency_below_which_heat_is_carried_in_100_nm_grains_cm-1": {"50%": 85, "90%": 288}, "percent_of_heat_by_the_lowest_three_branches_in_100_nm_grains": 42, "lattice_thermal_diffusivity_mm2_per_s": 1.1, "isochoric_heat_capacity_MJ_per_m3_K": 2.18, "heat_carriers": {"median_free_path_nm": 8.5, "median_speed_km_per_s": 2.4, "median_lifetime_ps": 3.3, "percent_of_heat_capacity_that_carries_half_the_heat": 1.5}, "heat_carriers_along_the_best_direction": {"median_speed_km_per_s": 2.0, "median_lifetime_ps": 2.9, "percent_of_heat_capacity_that_carries_half_the_heat": 1.6}, "heat_carriers_along_the_worst_direction": {"median_speed_km_per_s": 2.3, "median_lifetime_ps": 20, "percent_of_heat_capacity_that_carries_half_the_heat": 0.04}, "frequency_below_which_heat_is_carried_cm-1": {"50%": 63, "90%": 266}, "percent_of_heat_by_frequency_cm-1": {"0 to 50": 42, "50 to 100": 24, "100 to 150": 14, "150 to 200": 4, "200 to 250": 4, "250 to 300": 5, "300 to 350": 2, "350 to 400": 2, "over 400": 3}, "percent_of_heat_by_branch": {"1": 21, "2": 19, "3": 13, "4": 3, "5": 3, "6": 2, "7 to 36": 39}, "modes_that_carry_the_most_heat": [{"branch": 1, "at": "q = (1/11, 0, 0)", "equivalent_wavevectors": 4, "frequency_cm-1": 18, "speed_km_per_s": 2.7, "lifetime_ps": 49, "percent_of_heat": 3.8}, {"branch": 3, "at": "q = (1/11, 0, 1/3)", "equivalent_wavevectors": 8, "frequency_cm-1": 42, "speed_km_per_s": 5.0, "lifetime_ps": 8.4, "percent_of_heat": 3.6}, {"branch": 2, "at": "q = (1/11, 0, 1/3)", "equivalent_wavevectors": 8, "frequency_cm-1": 29, "speed_km_per_s": 3.3, "lifetime_ps": 18, "percent_of_heat": 3.3}, {"branch": 2, "at": "q = (0, 0, 1/3)", "equivalent_wavevectors": 2, "frequency_cm-1": 11, "speed_km_per_s": 2.3, "lifetime_ps": 200, "percent_of_heat": 3.0}, {"branch": 1, "at": "q = (0, 0, 1/3)", "equivalent_wavevectors": 2, "frequency_cm-1": 11, "speed_km_per_s": 2.3, "lifetime_ps": 200, "percent_of_heat": 3.0}, {"branch": 3, "at": "q = (1/11, 0, 0)", "equivalent_wavevectors": 4, "frequency_cm-1": 40, "speed_km_per_s": 5.4, "lifetime_ps": 8.5, "percent_of_heat": 2.7}, {"branch": 2, "at": "q = (1/11, 0, 0)", "equivalent_wavevectors": 4, "frequency_cm-1": 27, "speed_km_per_s": 3.5, "lifetime_ps": 20, "percent_of_heat": 2.7}, {"branch": 1, "at": "q = (1/11, 0, 1/3)", "equivalent_wavevectors": 8, "frequency_cm-1": 25, "speed_km_per_s": 3.0, "lifetime_ps": 13, "percent_of_heat": 2.0}], "heat_capacity_weighted_anharmonic_linewidth_percent_of_frequency": 4.6, "cubic_forces_at_classical_thermal_displacements_percent_of_harmonic": 20, "four_phonon_percent_of_heat_carrying_phonons_scattering": 17, "tunnelling_percent_of_conductivity": 15}, "ground_state": {"method": "r²SCAN", "program": "dft", "energy_above_hull_meV_per_atom": 57, "magnetic_order": "none"}, "notes_on_the_results": {"notes": ["The conductivity would be 20% higher without four-phonon scattering, and 1% lower in the relaxation-time approximation.", "Our own correction for the longest sound waves, which phono3py's mesh samples poorly, gives 9% of the conductivity.", "The grains' walls are taken to scatter every phonon. The conductivity in grains includes 0.37 W/(m K) of tunnelling, which was calculated again with the walls' scattering added to the modes' widths. The values by axis within one grain include tunnelling.", "Tunnelling isn't calculated again for the mean values without four-phonon scattering and with one isotope of each element, but is held at 0.36 W/(m K).", "By the fitted force constants, the lowest optical mode at Γ is 58 cm⁻¹, moving the atoms mostly perpendicular to c, with 50% of its kinetic energy on Ba (50% on Ba2) and 39% on Hf; and the lowest mode of the waves that double the cell, at the zone-boundary point q = (0, 0, 1), is 24 cm⁻¹, moving the atoms mostly perpendicular to c, with 45% of its kinetic energy on Hf and 42% on Ba (22% on Ba2 and 20% on Ba1). Under 40 cm⁻¹ the fit can be off by tens of cm⁻¹, and can hide a weak instability. A mode can be low because its atoms are heavy, so these shares needn't show which atom is held most loosely.", "At 600 K its phonons are strongly damped. Heat then also shifts their frequencies, which is left out, and can change the value by a third or more.", "A separate calculation of its harmonic spectrum, by frozen waves, found no imaginary mode at its own wavevectors."]}, "run_times": {"this_property": ["Drawing of randomly displaced supercells: 1 s on 4 vCPUs (AMD EPYC).", "r²SCAN single point, 22 runs: from 7 s (36 atoms, 12 k-points) to 16 s (60 atoms, 2×2×2 k-mesh) on 16 vCPUs (AMD EPYC), summing to 3.9 min.", "r²SCAN single point, 58 runs: from 11 s (36 atoms, 4 k-points) to 27 s (48 atoms, 6 k-points) on 4 vCPUs (AMD EPYC), summing to 19 min.", "r²SCAN DFPT permittivity and Born charges with their ground state (12 atoms, 49 k-points, further k-points of its own for the field's response): 13 s on 16 vCPUs (AMD EPYC).", "phono3py and FourPhonon, phonon Boltzmann transport with three-phonon scattering and randomly sampled four-phonon processes, after a fit of force constants to given forces (12 atoms, 726 three-phonon q-points): 4.2 min on 16 vCPUs (AMD EPYC).", "Together these used 3.5 vCPU-hours."]}}